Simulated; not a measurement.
{"formula": "Na2ZnH4", "space_group": "Pnma", "property": "relaxed structure and formation energy", "method": {"name": "r²SCAN", "program": "dft", "known_error": "On compounds other than oxides and halides in our tests, it missed measured formation enthalpies by 0.06 eV per atom and volumes by 1.6% on average. Its competing phases and elements may have used any of our builds. Put on one zero, their energies agreed within 0.13 meV per atom in nine of ten, but about one magnetic run in fifty ended in another state."}, "notes": ["The hull is built from a list of measured and predicted phases of these elements, in the same method. Most of those were relaxed by a learned potential and then loosely by DFT, which in a few left the potential's cell as it was.", "The formation energy leaves out zero-point energy, which matters with so much hydrogen.", "A label such as Na1 counts that element's sites, in the structure's order.", "The formation energy is relative to bcc Na, hcp Zn and H₂ molecules.", "The gap in r²SCAN is typically 20 to 30% too narrow, by our tests."], "structure": {"cell": {"a": 6.806, "b": 5.421, "c": 9.364}, "sites": [["Na", "4c", -0.0157, 0.25, 0.1925], ["Na", "4c", 0.3314, 0.25, 0.9247], ["Zn", "4c", 0.2833, 0.25, 0.6003], ["H", "4c", 0.01, 0.25, 0.9485], ["H", "4c", 0.142, 0.25, 0.458], ["H", "8d", 0.2378, 0.0062, 0.6966]], "relaxed_in": "r²SCAN", "before_relaxation": {"source": "a guess, made by putting other elements into another crystal's structure, and relaxing or resizing it with learned potentials", "space_group": "Pnma", "cell": {"a": 6.923, "b": 5.334, "c": 9.372}, "sites": [["Na", "4c", 0.0194, 0.25, 0.1962], ["Na", "4c", 0.3381, 0.25, 0.9143], ["Zn", "4c", 0.2726, 0.25, 0.5719], ["H", "4c", 0.005, 0.25, 0.9095], ["H", "4c", 0.2114, 0.25, 0.4026], ["H", "8d", 0.1752, 0.0015, 0.6438]]}}, "values": {"formation_energy_eV_per_atom": -0.235, "energy_above_hull_meV_per_atom": 0, "cohesive_energy_eV_per_atom": 2.09, "band_gap_eV": 4.06, "gap_is_direct": false, "least_direct_gap_eV": 4.1, "density_g_per_cm3": 2.22, "volume_Å3_per_atom": 12.34, "magnetic_order": "none", "dimensions_of_bonding": 3, "is_polar": false, "nearest_neighbours_Å": {"Zn–H": 1.61, "Na–H": 2.2}, "neighbours": {"Na1": "7 H (5 at 2.29 to 2.35 and 2 at 2.71 to 2.72 Å)", "Na2": "6 H at 2.20 to 2.73 Å", "Zn": "4 H (1 at 1.61, 2 at 1.63 and 1 at 1.64 Å) [ZnH₄ tetrahedron]", "H1": "1 Zn at 1.61 Å and 2 Na at 2.20 and 2.29 Å", "H2": "1 Zn at 1.64 Å and 5 Na (1 at 2.38 and 4 at 2.71 to 2.73 Å)", "H3": "1 Zn at 1.63 Å and 3 Na (1 at 2.30, 1 at 2.35 and 1 at 2.59 Å)"}, "shortest_distances_of_other_pairs_Å": {"Na–Zn": 3.06, "Na–Na": 3.44}, "lowest_mixture_of_other_formulas": [{"formula": "Na3ZnH5", "space_group": "I4/mcm", "share_of_atoms": 0.846, "formation_energy_eV_per_atom": -0.237, "structure_is_by_analogy": true}, {"formula": "H2", "share_of_atoms": 0.102}, {"formula": "NaZn13", "space_group": "Fm-3c", "share_of_atoms": 0.053, "formation_energy_eV_per_atom": -0.091, "structure_is_from": "the Materials Project"}], "energy_above_that_mixture_meV_per_atom": -30}, "notes_on_the_results": {"notes": ["DFT reaches this structure both by itself and after a learned potential has taken the relaxation's first steps. No distortion of lower symmetry was looked for, except any that an order of spins or orbitals brings, so the crystal may be unstable against one.", "Through its 7 H, Na1 shares faces with 2 Na, edges with 4 Na and 1 Zn, and corners with 3 Na and 5 Zn. Through its 6 H, Na2 shares edges with 6 Na and 1 Zn, and corners with 5 Na (Na–H–Na 94 to 176°) and 4 Zn. Through its 4 H, Zn shares edges with 2 Na, and corners with 9 Na.", "Another structure of this formula, one built by analogy with a form of K₂ZnH₄, in space group Pnma too, lies 3 meV per atom above the crystal, which counts as a tie, and its volume is about 2% smaller.", "No moments survive from a start with parallel spins.", "The band gap is indirect, from a point near k = (0, 0.18, 0) to Γ. At their nearest, the two edges' k-points lie 0.21 Å⁻¹ apart. The least direct gap lies at Γ. Here k is in the reciprocal axes of the conventional cell."]}, "run_times": {"relaxation_and_ground_state": ["The learned potential PET-MAD, first guess at the structure, which DFT may not use (28 atoms): 17 s on 4 vCPUs (AMD EPYC).", "r²SCAN single point, 2 runs (28 atoms, 36 k-points, spin-polarised): 28 to 32 s each on 4 vCPUs (Intel Xeon).", "r²SCAN single point (28 atoms, 120 k-points): 4 s on 16 vCPUs (AMD EPYC).", "r²SCAN relaxation, 3 runs (28 atoms): from 7 s (36 k-points, 5 steps) to 24 s (36 k-points, 12 steps) on 16 vCPUs (Intel Xeon), summing to 39 s.", "r²SCAN single point with band energies, 2 runs (28 atoms, 36 k-points): 8 s (bands at 21 k-points) and 15 s (bands at 56 k-points) on 16 vCPUs (Intel Xeon).", "r²SCAN single point with band energies (28 atoms, 36 k-points, bands at 6 k-points): 14 s on 4 vCPUs (Intel Xeon).", "Together these used 24 vCPU-minutes."]}}